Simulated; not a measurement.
{"material": "ScSe on SiGe(110)", "family": "metallic compounds on silicon and germanium", "design": {"semiconductor": "SiGe", "face": "(110)", "contact": "ScSe"}, "name": "ScSe on SiGe(110)", "semiconductor": "SiGe", "semiconductor_face": "(110)", "contact": "ScSe", "contact_structure": "relaxed from COD 1537916", "contact_space_group": "Fm-3m", "spin": "none, so any magnetic order is left out", "terminating_element": null, "segregated_element": null, "method": "Periodic cells of alternating semiconductor and contact, each with two interfaces and its own orientation of the contact, which takes the strain. The learned potential PET-MAD chose each cell's endings and arrangement. Our DFT code then relaxed all but the semiconductor's middle in r²SCAN (PAW, 480 eV). A barrier joins r²SCAN's Fermi level to the bulk's HSE06 band edges through the electrostatic potential in that middle, with spin–orbit coupling in the valence edge. It and the interface energy are means of the cell's two interfaces. The interface energy is against the bulk semiconductor and the strained contact, whose strain energy is the learned potential's, at the chemical potentials given, which are in the middle of any range that is left free, and against the pure element for any added atoms. That with no reservoir has each cell at the potentials that favour it least, of those that the two crystals allow. A relaxation has settled once its forces are under 0.12 eV/Å and the next step promises under 0.03 eV, or once they are under 0.35 eV/Å and two steps have gained under 0.03 eV.", "check_against_measurements": {"summary": "This method failed its comparison with measurements on such contacts. Against published barriers of 12 compound contacts on Si and Ge, half of them sputtered nitrides and most with one reading, it was 0.30 eV off (root mean square). The difference between two contacts was 0.36 eV off, which is worse than the 0.26 eV of predicting none, and had the right sign in only 7 of 18 pairs that differ by 0.2 eV or more. Three of the nitrides, including the worst miss, had an amorphous layer at the interface, which the calculation lacks, but it fails without them too. SiGe and interface energies are unchecked. So these values are this method's, and aren't known to be a real contact's.", "properties": {}}, "notes": ["every interface is clean and at 0 K; the search lets the outer 3 to 4 Å of each crystal mix, which for a reactive metal can take up most or all of the contact, as that may be only 11 Å thick", "the search is short and can miss the lowest arrangement, and the barriers have no image lowering or band bending", "the k-mesh is shifted to leave out the zone's centre, so states at a band's very edge aren't sampled; a negative barrier means that the Fermi level lies in the band, and its size is rough", "VASP supplied the band edges' small steps from the k-mesh to the true extrema, and the spin–orbit shift", "SiGe is an ordered crystal, which stands for the alloy with equal parts"], "caution": "Some of these results are doubtful; see the notes after them.", "electron_barrier_eV": 0.75, "hole_barrier_eV": 0.29, "hse06_band_gap_eV": 1.03, "interface_energy_J_per_m2": 0.45, "interface_energy_with_no_reservoir_J_per_m2": 0.79, "values_are": "means over the cells", "cells_without_a_result": 0, "barrier_standard_error_eV": 0.12, "barrier_standard_error_is": "from these cells' scatter", "chemical_potentials_against_the_elements_eV": {"Si": 0.01, "Ge": 0.01, "Sc": -1.82, "Se": -1.82}, "cells": [{"contact_face": "(100)", "contact_strains_percent": [1.6, -4.3], "area_angstrom2": 87.0, "formula": "Ge52Sc36Se36Si52", "electron_barrier_eV": 0.95, "hole_barrier_eV": 0.09, "interface_energy_J_per_m2": 0.33, "k_mesh": [4, 2, 1], "largest_force_eV_per_angstrom": 0.083, "relaxation_settled": true, "thickest_mixed_layer_angstrom": 0.0, "contact_atoms": 72, "contact_atoms_over_3.6_angstrom_from_the_semiconductors": 48, "structure_from_the_learned_potential": {"lattice_angstrom": [[7.841, 0.0, 0.0], [0.0, 11.089, 0.0], [1.95, -3.698, 43.458]], "species": ["Sc", "Sc", "Se", "Se", "Sc", "Sc", "Se", "Se", "Se", "Se", "Sc", "Sc", "Se", "Se", "Se", "Se", "Se", "Se", "Sc", "Sc", "Sc", "Sc", "Sc", "Sc", "Ge", "Ge", "Si", "Si", "Si", "Si", "Ge", "Ge", "Si", "Si", "Ge", "Ge", "Ge", "Ge", "Si", "Si", "Si", "Si", "Ge", "Ge", "Si", "Si", "Ge", "Ge", "Si", "Si", "Si", "Si", "Ge", "Ge", "Ge", "Ge", "Si", "Si", "Si", "Si", "Ge", "Ge", "Ge", "Ge", "Si", "Si", "Si", "Si", "Ge", "Ge", "Ge", "Ge", "Si", "Si", "Si", "Si", "Ge", "Ge", "Ge", "Ge", "Si", "Si", "Si", "Si", "Ge", "Ge", "Ge", "Ge", "Si", "Si", "Si", "Si", "Ge", "Ge", "Ge", "Ge", "Si", "Si", "Si", "Si", "Ge", "Ge", "Ge", "Ge", "Ge", "Ge", "Si", "Si", "Ge", "Ge", "Si", "Si", "Si", "Si", "Ge", "Ge", "Ge", "Ge", "Si", "Si", "Ge", "Ge", "Si", "Si", "Si", "Si", "Ge", "Ge", "Sc", "Sc", "Sc", "Sc", "Sc", "Sc", "Se", "Se", "Se", "Se", "Se", "Se", "Sc", "Sc", "Se", "Se", "Se", "Se", "Sc", "Sc", "Se", "Se", "Sc", "Sc", "Sc", "Sc", "Sc", "Sc", "Sc", "Sc", "Se", "Se", "Se", "Se", "Se", "Se", "Sc", "Sc", "Sc", "Sc", "Sc", "Sc", "Se", "Se", "Se", "Se", "Se", "Se"], "cartesian_positions_angstrom": [[1.968, 8.57, -17.72], [5.888, 8.57, -17.72], [3.926, 6.733, -17.632], [7.847, 6.733, -17.632], [5.888, 1.199, -17.646], [1.968, 1.199, -17.646], [7.846, 10.433, -17.591], [3.926, 10.433, -17.591], [3.926, 3.048, -17.557], [7.847, 3.048, -17.557], [1.968, 4.9, -17.572], [5.889, 4.9, -17.572], [1.967, 8.516, -15.034], [5.888, 8.516, -15.034], [1.967, 1.203, -14.879], [5.887, 1.203, -14.879], [1.967, 5.005, -14.831], [5.887, 5.005, -14.831], [7.846, 10.389, -14.737], [3.926, 10.389, -14.737], [7.845, 3.182, -13.946], [3.924, 3.182, -13.946], [3.926, 6.856, -13.622], [7.846, 6.856, -13.622], [0.013, 9.549, -12.038], [3.933, 9.549, -12.038], [5.89, 3.043, -11.825], [1.97, 3.043, -11.825], [1.97, 8.015, -11.797], [5.891, 8.015, -11.797], [7.851, 4.575, -11.695], [3.93, 4.575, -11.695], [7.846, 11.016, -10.044], [3.926, 11.016, -10.044], [5.888, 1.384, -10.015], [1.967, 1.384, -10.015], [1.967, 6.977, -9.658], [5.888, 6.977, -9.658], [0.006, 5.62, -9.607], [3.926, 5.62, -9.607], [5.885, 2.676, -7.921], [1.964, 2.676, -7.921], [0.005, 9.789, -7.915], [3.926, 9.789, -7.915], [5.885, 8.41, -7.789], [1.964, 8.41, -7.789], [0.006, 4.071, -7.812], [3.926, 4.071, -7.812], [0.002, 0.011, -5.897], [0.002, 5.529, -5.888], [3.923, 0.011, -5.897], [3.922, 5.529, -5.888], [5.884, 6.939, -5.883], [5.884, 1.385, -5.891], [1.964, 6.939, -5.883], [1.964, 1.385, -5.891], [1.96, 2.772, -3.921], [1.96, 8.317, -3.921], [5.881, 2.772, -3.921], [5.881, 8.317, -3.921], [0.0, 9.703, -3.921], [0.0, 4.158, -3.921], [3.921, 9.703, -3.921], [3.921, 4.158, -3.921], [3.921, 5.545, -1.96], [3.921, 0.0, -1.96], [0.0, 5.545, -1.96], [0.0, 0.0, -1.96], [1.96, 1.386, -1.96], [1.96, 6.931, -1.96], [5.881, 1.386, -1.96], [5.881, 6.931, -1.96], [5.881, 8.317, 0.0], [5.881, 2.772, 0.0], [1.96, 8.317, 0.0], [1.96, 2.772, 0.0], [3.921, 4.158, 0.0], [3.921, 9.703, 0.0], [0.0, 4.158, 0.0], [0.0, 9.703, 0.0], [0.0, 0.0, 1.96], [0.0, 5.545, 1.96], [3.921, 0.0, 1.96], [3.921, 5.545, 1.96], [5.881, 6.931, 1.96], [5.881, 1.386, 1.96], [1.96, 6.931, 1.96], [1.96, 1.386, 1.96], [1.96, 2.772, 3.921], [1.96, 8.317, 3.921], [5.881, 2.772, 3.921], [5.881, 8.317, 3.921], [0.0, 9.703, 3.921], [0.0, 4.158, 3.921], [3.921, 9.703, 3.921], [3.921, 4.158, 3.921], [3.916, 5.554, 5.898], [3.918, -0.018, 5.889], [-0.004, 5.554, 5.898], [-0.003, -0.018, 5.889], [1.959, 1.392, 5.882], [1.958, 6.928, 5.89], [5.879, 1.392, 5.882], [5.878, 6.928, 5.89], [3.917, 9.61, 7.811], [-0.004, 9.61, 7.811], [1.954, 2.862, 7.788], [5.874, 2.862, 7.788], [3.915, 4.241, 7.914], [-0.005, 4.241, 7.914], [5.876, 8.215, 7.921], [1.955, 8.215, 7.921], [3.912, 0.069, 9.605], [-0.008, 0.069, 9.605], [5.874, 1.425, 9.655], [1.954, 1.425, 9.655], [5.874, 6.922, 10.014], [1.953, 6.922, 10.014], [3.912, 5.463, 10.046], [7.833, 5.463, 10.046], [3.912, 10.113, 11.693], [-0.008, 10.113, 11.693], [5.875, 2.453, 11.797], [1.954, 2.453, 11.797], [1.952, 8.583, 11.821], [5.873, 8.583, 11.821], [3.916, 3.986, 12.033], [-0.005, 3.986, 12.033], [3.908, 1.293, 13.629], [7.828, 1.293, 13.629], [3.904, 8.704, 13.94], [7.825, 8.704, 13.94], [3.904, 4.827, 14.736], [7.824, 4.827, 14.736], [5.865, 10.528, 14.838], [1.944, 10.528, 14.838], [5.863, 6.731, 14.877], [1.942, 6.731, 14.877], [1.944, 2.95, 15.031], [5.864, 2.95, 15.031], [1.946, 10.429, 17.591], [5.866, 10.429, 17.591], [3.904, 8.579, 17.566], [7.825, 8.579, 17.566], [7.825, 4.873, 17.577], [3.905, 4.873, 17.577], [5.867, 6.729, 17.642], [1.946, 6.729, 17.642], [7.826, 1.17, 17.658], [3.905, 1.17, 17.658], [1.946, 3.009, 17.716], [5.867, 3.009, 17.716], [3.916, 1.182, 20.4], [3.917, 8.567, 20.34], [3.917, 4.88, 20.333], [-0.004, 1.182, 20.4], [-0.004, 8.567, 20.34], [-0.004, 4.88, 20.333], [1.953, 3.03, 20.393], [1.953, 10.418, 20.358], [1.953, 6.727, 20.355], [5.874, 3.03, 20.393], [5.874, 10.418, 20.358], [5.874, 6.727, 20.355], [1.958, 10.42, 23.121], [1.958, 6.739, 23.094], [1.958, 3.035, 23.096], [5.879, 10.42, 23.121], [5.879, 6.739, 23.094], [5.878, 3.035, 23.096], [-0.006, 1.18, 23.14], [-0.005, 8.582, 23.095], [-0.005, 4.889, 23.055], [3.915, 1.18, 23.14], [3.916, 8.582, 23.095], [3.915, 4.889, 23.055]]}, "structure_relaxed_in_r2scan": {"lattice_angstrom": [[7.841, 0.0, 0.0], [0.0, 11.089, 0.0], [1.951, -3.694, 43.493]], "species": ["Sc", "Sc", "Se", "Se", "Sc", "Sc", "Se", "Se", "Se", "Se", "Sc", "Sc", "Se", "Se", "Se", "Se", "Se", "Se", "Sc", "Sc", "Sc", "Sc", "Sc", "Sc", "Ge", "Ge", "Si", "Si", "Si", "Si", "Ge", "Ge", "Si", "Si", "Ge", "Ge", "Ge", "Ge", "Si", "Si", "Si", "Si", "Ge", "Ge", "Si", "Si", "Ge", "Ge", "Si", "Si", "Si", "Si", "Ge", "Ge", "Ge", "Ge", "Si", "Si", "Si", "Si", "Ge", "Ge", "Ge", "Ge", "Si", "Si", "Si", "Si", "Ge", "Ge", "Ge", "Ge", "Si", "Si", "Si", "Si", "Ge", "Ge", "Ge", "Ge", "Si", "Si", "Si", "Si", "Ge", "Ge", "Ge", "Ge", "Si", "Si", "Si", "Si", "Ge", "Ge", "Ge", "Ge", "Si", "Si", "Si", "Si", "Ge", "Ge", "Ge", "Ge", "Ge", "Ge", "Si", "Si", "Ge", "Ge", "Si", "Si", "Si", "Si", "Ge", "Ge", "Ge", "Ge", "Si", "Si", "Ge", "Ge", "Si", "Si", "Si", "Si", "Ge", "Ge", "Sc", "Sc", "Sc", "Sc", "Sc", "Sc", "Se", "Se", "Se", "Se", "Se", "Se", "Sc", "Sc", "Se", "Se", "Se", "Se", "Sc", "Sc", "Se", "Se", "Sc", "Sc", "Sc", "Sc", "Sc", "Sc", "Sc", "Sc", "Se", "Se", "Se", "Se", "Se", "Se", "Sc", "Sc", "Sc", "Sc", "Sc", "Sc", "Se", "Se", "Se", "Se", "Se", "Se"], "cartesian_positions_angstrom": [[1.967, 8.567, -17.69], [5.887, 8.567, -17.69], [3.927, 6.724, -17.663], [7.847, 6.724, -17.663], [5.887, 1.183, -17.614], [1.966, 1.183, -17.614], [7.847, 10.425, -17.595], [3.927, 10.425, -17.595], [3.927, 3.04, -17.58], [7.847, 3.04, -17.58], [1.966, 4.896, -17.504], [5.887, 4.896, -17.504], [1.966, 8.491, -15.02], [5.887, 8.491, -15.02], [1.966, 1.188, -14.862], [5.887, 1.188, -14.862], [1.966, 4.977, -14.821], [5.887, 4.977, -14.821], [7.848, 10.354, -14.762], [3.927, 10.354, -14.762], [7.846, 3.135, -13.928], [3.926, 3.135, -13.928], [3.928, 6.855, -13.567], [7.848, 6.855, -13.567], [0.005, 9.544, -12.043], [3.926, 9.545, -12.043], [5.887, 3.071, -11.82], [1.966, 3.071, -11.82], [1.966, 8.015, -11.773], [5.886, 8.015, -11.773], [7.848, 4.609, -11.7], [3.927, 4.609, -11.7], [7.846, 11.036, -10.033], [3.925, 11.036, -10.033], [5.886, 1.399, -10.024], [1.965, 1.399, -10.024], [1.965, 6.983, -9.641], [5.885, 6.983, -9.641], [0.004, 5.632, -9.59], [3.925, 5.632, -9.59], [5.884, 2.682, -7.916], [1.963, 2.682, -7.916], [0.004, 9.795, -7.909], [3.924, 9.795, -7.909], [5.884, 8.417, -7.78], [1.964, 8.417, -7.78], [0.003, 4.072, -7.812], [3.924, 4.072, -7.812], [0.002, 0.018, -5.892], [0.002, 5.53, -5.887], [3.923, 0.018, -5.892], [3.922, 5.53, -5.887], [5.883, 6.939, -5.882], [5.883, 1.387, -5.891], [1.962, 6.939, -5.882], [1.962, 1.387, -5.891], [1.96, 2.772, -3.921], [1.96, 8.317, -3.921], [5.881, 2.772, -3.921], [5.881, 8.317, -3.921], [0.0, 9.703, -3.921], [0.0, 4.158, -3.921], [3.921, 9.703, -3.921], [3.921, 4.158, -3.921], [3.921, 5.545, -1.96], [3.921, 0.0, -1.96], [0.0, 5.545, -1.96], [0.0, 0.0, -1.96], [1.96, 1.386, -1.96], [1.96, 6.931, -1.96], [5.881, 1.386, -1.96], [5.881, 6.931, -1.96], [5.881, 8.317, 0.0], [5.881, 2.772, 0.0], [1.96, 8.317, 0.0], [1.96, 2.772, 0.0], [3.921, 4.158, 0.0], [3.921, 9.703, 0.0], [0.0, 4.158, 0.0], [0.0, 9.703, 0.0], [0.0, 0.0, 1.96], [0.0, 5.545, 1.96], [3.921, 0.0, 1.96], [3.921, 5.545, 1.96], [5.881, 6.931, 1.96], [5.881, 1.386, 1.96], [1.96, 6.931, 1.96], [1.96, 1.386, 1.96], [1.96, 2.772, 3.921], [1.96, 8.317, 3.921], [5.881, 2.772, 3.921], [5.881, 8.317, 3.921], [0.0, 9.703, 3.921], [0.0, 4.158, 3.921], [3.921, 9.703, 3.921], [3.921, 4.158, 3.921], [3.918, 5.561, 5.891], [3.918, -0.016, 5.886], [-0.002, 5.561, 5.891], [-0.002, -0.016, 5.886], [1.958, 1.393, 5.881], [1.958, 6.93, 5.89], [5.879, 1.393, 5.881], [5.878, 6.93, 5.89], [3.916, 9.611, 7.81], [-0.004, 9.611, 7.81], [1.956, 2.87, 7.779], [5.877, 2.87, 7.779], [3.917, 4.246, 7.907], [-0.004, 4.246, 7.907], [5.877, 8.222, 7.915], [1.956, 8.222, 7.915], [3.915, 0.082, 9.587], [-0.006, 0.082, 9.587], [5.875, 1.432, 9.636], [1.955, 1.432, 9.636], [5.876, 6.937, 10.022], [1.955, 6.937, 10.022], [3.915, 5.485, 10.031], [7.836, 5.485, 10.031], [3.915, 10.148, 11.696], [-0.006, 10.148, 11.696], [5.874, 2.459, 11.769], [1.953, 2.459, 11.769], [1.954, 8.611, 11.815], [5.875, 8.611, 11.815], [3.913, 3.988, 12.036], [-0.007, 3.988, 12.036], [3.914, 1.301, 13.564], [7.834, 1.301, 13.564], [3.911, 8.668, 13.92], [7.832, 8.668, 13.92], [3.911, 4.8, 14.751], [7.832, 4.8, 14.751], [5.872, 10.508, 14.821], [1.952, 10.508, 14.821], [5.871, 6.724, 14.852], [1.95, 6.724, 14.852], [1.951, 2.932, 15.01], [5.872, 2.932, 15.01], [1.952, 10.429, 17.501], [5.872, 10.429, 17.501], [3.912, 8.576, 17.588], [7.832, 8.576, 17.588], [7.832, 4.871, 17.568], [3.911, 4.871, 17.568], [5.872, 6.716, 17.601], [1.952, 6.716, 17.601], [7.832, 1.165, 17.682], [3.912, 1.165, 17.682], [1.951, 3.015, 17.676], [5.872, 3.015, 17.676], [3.911, 1.182, 20.433], [3.911, 8.56, 20.382], [3.911, 4.875, 20.317], [-0.01, 1.182, 20.433], [-0.01, 8.56, 20.382], [-0.01, 4.875, 20.317], [1.951, 3.026, 20.386], [1.951, 10.414, 20.35], [1.951, 6.724, 20.362], [5.872, 3.026, 20.386], [5.871, 10.414, 20.35], [5.871, 6.724, 20.362], [1.955, 10.41, 23.113], [1.955, 6.743, 23.128], [1.955, 3.03, 23.093], [5.876, 10.41, 23.113], [5.875, 6.743, 23.128], [5.875, 3.03, 23.093], [-0.005, 1.176, 23.169], [-0.005, 8.579, 23.126], [-0.005, 4.884, 23.071], [3.915, 1.176, 23.169], [3.915, 8.579, 23.126], [3.915, 4.884, 23.071]]}}, {"contact_face": "(110)", "contact_strains_percent": [1.6, 1.6], "area_angstrom2": 43.5, "formula": "Ge26Sc12Se14Si26", "electron_barrier_eV": 0.66, "hole_barrier_eV": 0.38, "interface_energy_J_per_m2": 0.44, "k_mesh": [4, 4, 1], "largest_force_eV_per_angstrom": 0.042, "relaxation_settled": true, "thickest_mixed_layer_angstrom": 0.0, "contact_atoms": 26, "contact_atoms_over_3.6_angstrom_from_the_semiconductors": 20, "structure_from_the_learned_potential": {"lattice_angstrom": [[3.921, 5.545, 0.0], [-3.921, 5.545, 0.0], [-0.017, -0.003, 39.015]], "species": ["Se", "Se", "Sc", "Sc", "Se", "Sc", "Se", "Ge", "Ge", "Si", "Si", "Ge", "Si", "Si", "Ge", "Si", "Si", "Ge", "Ge", "Si", "Si", "Ge", "Ge", "Si", "Si", "Ge", "Ge", "Si", "Si", "Ge", "Ge", "Si", "Si", "Ge", "Ge", "Si", "Si", "Ge", "Ge", "Si", "Si", "Ge", "Ge", "Si", "Si", "Ge", "Ge", "Ge", "Ge", "Si", "Si", "Ge", "Si", "Si", "Ge", "Si", "Si", "Ge", "Ge", "Se", "Sc", "Se", "Sc", "Sc", "Se", "Se", "Sc", "Sc", "Se", "Se", "Sc", "Sc", "Se", "Se", "Sc", "Sc", "Se", "Se"], "cartesian_positions_angstrom": [[0.02, 4.662, -15.727], [0.002, 10.207, -15.727], [-0.009, 1.907, -15.661], [0.03, 7.453, -15.66], [-1.951, 7.311, -13.816], [-1.949, 4.611, -13.84], [1.972, 7.36, -13.782], [0.043, 9.856, -11.899], [-0.024, 4.311, -11.896], [1.97, 2.97, -11.738], [-1.95, 2.838, -11.57], [-1.955, 6.968, -9.855], [0.042, 11.066, -9.838], [-0.033, 5.524, -9.837], [1.966, 6.839, -9.751], [-1.956, 8.329, -7.871], [1.965, 8.3, -7.843], [-0.006, 4.163, -7.852], [0.019, 9.707, -7.852], [-3.914, 5.542, -5.887], [-0.003, 5.542, -5.886], [-1.957, 6.94, -5.896], [1.964, 6.923, -5.877], [-1.96, 8.317, -3.921], [-1.96, 2.772, -3.921], [0.0, 9.703, -3.921], [0.0, 4.158, -3.921], [0.0, 0.0, -1.96], [0.0, 5.545, -1.96], [-1.96, 6.931, -1.96], [1.96, 6.931, -1.96], [-1.96, 8.317, 0.0], [-1.96, 2.772, 0.0], [0.0, 9.703, 0.0], [0.0, 4.158, 0.0], [-3.921, 5.545, 1.96], [0.0, 5.545, 1.96], [-1.96, 6.931, 1.96], [1.96, 6.931, 1.96], [1.96, 2.772, 3.921], [-1.96, 2.772, 3.921], [0.0, 9.703, 3.921], [0.0, 4.158, 3.921], [-3.919, 5.541, 5.886], [-0.008, 5.542, 5.886], [-1.962, 6.939, 5.896], [1.959, 6.922, 5.877], [-0.017, 4.161, 7.85], [0.009, 9.705, 7.851], [1.955, 8.299, 7.843], [-1.966, 8.328, 7.871], [1.952, 6.833, 9.747], [-0.047, 5.517, 9.837], [0.027, 11.06, 9.839], [-1.969, 6.962, 9.851], [-1.964, 2.826, 11.571], [1.956, 2.959, 11.738], [-0.038, 4.301, 11.893], [0.029, 9.845, 11.896], [1.956, 7.351, 13.785], [-1.964, 4.601, 13.842], [-1.967, 7.3, 13.818], [0.013, 7.444, 15.661], [-0.026, 1.896, 15.663], [-0.015, 10.196, 15.726], [0.002, 4.652, 15.727], [-1.966, 4.636, 17.62], [1.955, 4.637, 17.613], [-1.968, 7.419, 17.58], [1.953, 7.411, 17.591], [-0.011, 7.424, 19.507], [-0.001, 1.878, 19.507], [-0.015, 10.195, 19.508], [0.0, 4.65, 19.508], [-1.967, 4.64, 21.393], [1.956, 4.641, 21.397], [-1.968, 7.423, 21.438], [1.952, 7.414, 21.427]]}, "structure_relaxed_in_r2scan": {"lattice_angstrom": [[3.921, 5.545, 0.0], [-3.921, 5.545, 0.0], [-0.014, -0.014, 38.986]], "species": ["Se", "Se", "Sc", "Sc", "Se", "Sc", "Se", "Ge", "Ge", "Si", "Si", "Ge", "Si", "Si", "Ge", "Si", "Si", "Ge", "Ge", "Si", "Si", "Ge", "Ge", "Si", "Si", "Ge", "Ge", "Si", "Si", "Ge", "Ge", "Si", "Si", "Ge", "Ge", "Si", "Si", "Ge", "Ge", "Si", "Si", "Ge", "Ge", "Si", "Si", "Ge", "Ge", "Ge", "Ge", "Si", "Si", "Ge", "Si", "Si", "Ge", "Si", "Si", "Ge", "Ge", "Se", "Sc", "Se", "Sc", "Sc", "Se", "Se", "Sc", "Sc", "Se", "Se", "Sc", "Sc", "Se", "Se", "Sc", "Sc", "Se", "Se"], "cartesian_positions_angstrom": [[0.019, 4.654, -15.719], [-0.002, 10.198, -15.72], [-0.013, 1.893, -15.617], [0.029, 7.438, -15.617], [-1.953, 7.3, -13.789], [-1.952, 4.599, -13.828], [1.969, 7.355, -13.755], [0.032, 9.858, -11.88], [-0.019, 4.313, -11.879], [1.967, 2.962, -11.705], [-1.954, 2.867, -11.524], [-1.956, 6.964, -9.834], [0.042, 11.069, -9.818], [-0.033, 5.524, -9.817], [1.965, 6.839, -9.742], [-1.957, 8.335, -7.861], [1.964, 8.302, -7.83], [-0.011, 4.165, -7.846], [0.018, 9.71, -7.846], [-3.912, 5.54, -5.882], [-0.004, 5.54, -5.882], [-1.958, 6.944, -5.892], [1.962, 6.923, -5.872], [-1.96, 8.317, -3.921], [-1.96, 2.772, -3.921], [0.0, 9.703, -3.921], [0.0, 4.158, -3.921], [0.0, 0.0, -1.96], [0.0, 5.545, -1.96], [-1.96, 6.931, -1.96], [1.96, 6.931, -1.96], [-1.96, 8.317, 0.0], [-1.96, 2.772, 0.0], [0.0, 9.703, 0.0], [0.0, 4.158, 0.0], [-3.921, 5.545, 1.96], [0.0, 5.545, 1.96], [-1.96, 6.931, 1.96], [1.96, 6.931, 1.96], [1.96, 2.772, 3.921], [-1.96, 2.772, 3.921], [0.0, 9.703, 3.921], [0.0, 4.158, 3.921], [-3.916, 5.538, 5.883], [-0.007, 5.538, 5.883], [-1.962, 6.942, 5.892], [1.959, 6.922, 5.872], [-0.016, 4.162, 7.847], [0.011, 9.707, 7.847], [1.958, 8.299, 7.831], [-1.963, 8.332, 7.862], [1.956, 6.833, 9.742], [-0.042, 5.519, 9.82], [0.034, 11.063, 9.82], [-1.965, 6.959, 9.834], [-1.964, 2.859, 11.527], [1.957, 2.954, 11.708], [-0.03, 4.305, 11.881], [0.022, 9.85, 11.882], [1.956, 7.347, 13.759], [-1.964, 4.59, 13.831], [-1.965, 7.291, 13.793], [0.016, 7.426, 15.621], [-0.026, 1.881, 15.621], [-0.015, 10.187, 15.725], [0.005, 4.642, 15.726], [-1.965, 4.644, 17.626], [1.955, 4.667, 17.624], [-1.965, 7.428, 17.574], [1.955, 7.422, 17.569], [0.019, 7.407, 19.497], [-0.029, 1.863, 19.497], [-0.012, 10.186, 19.497], [0.001, 4.642, 19.497], [-1.965, 4.643, 21.368], [1.955, 4.665, 21.37], [-1.966, 7.426, 21.419], [1.955, 7.421, 21.424]]}}, {"contact_face": "(100)", "contact_strains_percent": [1.6, -4.3], "area_angstrom2": 87.0, "formula": "Ge52Sc36Se36Si52", "electron_barrier_eV": 0.94, "hole_barrier_eV": 0.09, "interface_energy_J_per_m2": 0.4, "k_mesh": [6, 2, 1], "largest_force_eV_per_angstrom": 0.042, "relaxation_settled": true, "thickest_mixed_layer_angstrom": 0.0, "contact_atoms": 72, "contact_atoms_over_3.6_angstrom_from_the_semiconductors": 54, "structure_from_the_learned_potential": {"lattice_angstrom": [[0.0, 5.545, 0.0], [-15.682, 0.0, 0.0], [1.268, -0.006, 43.539]], "species": ["Sc", "Sc", "Sc", "Sc", "Se", "Se", "Se", "Se", "Sc", "Sc", "Se", "Se", "Se", "Se", "Se", "Se", "Se", "Se", "Sc", "Sc", "Sc", "Sc", "Sc", "Sc", "Ge", "Si", "Ge", "Si", "Si", "Si", "Ge", "Ge", "Si", "Si", "Ge", "Ge", "Ge", "Ge", "Si", "Si", "Si", "Si", "Si", "Si", "Ge", "Ge", "Ge", "Ge", "Si", "Si", "Si", "Si", "Ge", "Ge", "Ge", "Ge", "Si", "Si", "Si", "Si", "Ge", "Ge", "Ge", "Ge", "Si", "Si", "Si", "Si", "Ge", "Ge", "Ge", "Ge", "Si", "Si", "Si", "Si", "Ge", "Ge", "Ge", "Ge", "Si", "Si", "Si", "Si", "Ge", "Ge", "Ge", "Ge", "Si", "Si", "Si", "Si", "Ge", "Ge", "Ge", "Ge", "Si", "Si", "Si", "Si", "Ge", "Ge", "Ge", "Ge", "Ge", "Ge", "Ge", "Ge", "Si", "Si", "Si", "Si", "Si", "Si", "Ge", "Ge", "Ge", "Ge", "Si", "Si", "Ge", "Ge", "Si", "Si", "Si", "Ge", "Si", "Ge", "Sc", "Sc", "Sc", "Sc", "Sc", "Sc", "Se", "Se", "Se", "Se", "Se", "Se", "Se", "Se", "Sc", "Sc", "Se", "Se", "Se", "Se", "Sc", "Sc", "Sc", "Sc", "Sc", "Sc", "Sc", "Sc", "Sc", "Sc", "Se", "Se", "Se", "Se", "Se", "Se", "Sc", "Sc", "Sc", "Sc", "Sc", "Sc", "Se", "Se", "Se", "Se", "Se", "Se"], "cartesian_positions_angstrom": [[-0.028, 3.464, -17.751], [-5.26, 3.479, -17.732], [-10.481, 3.478, -17.738], [-7.87, 0.692, -17.708], [-0.03, 0.699, -17.66], [-10.486, 0.704, -17.638], [-7.872, 3.462, -17.63], [-5.257, 0.704, -17.628], [-13.1, 0.724, -17.672], [-2.64, 0.723, -17.669], [-13.096, 3.492, -17.589], [-2.646, 3.491, -17.584], [-0.024, 3.523, -15.07], [-5.273, 3.444, -15.025], [-10.464, 3.451, -15.028], [-7.87, 0.582, -14.947], [-13.099, 0.768, -14.88], [-2.635, 0.762, -14.873], [-2.632, 3.572, -14.288], [-13.1, 3.59, -14.278], [-7.866, 3.215, -14.143], [-10.476, 0.609, -13.906], [-5.262, 0.58, -13.896], [-0.019, 1.204, -13.632], [-11.649, 4.191, -11.907], [-9.805, 2.55, -11.895], [-4.029, 4.17, -11.904], [-5.87, 2.522, -11.886], [-1.793, 2.873, -11.826], [-13.874, 2.872, -11.817], [-15.674, 4.53, -11.82], [-7.816, 4.107, -11.74], [-3.899, 5.509, -9.892], [-11.775, 5.519, -9.89], [-1.968, 1.454, -9.848], [-13.705, 1.455, -9.841], [-9.789, 1.333, -9.828], [-5.88, 1.325, -9.816], [-7.837, 5.466, -9.79], [-15.679, 0.097, -9.743], [-9.812, 2.744, -7.871], [-5.864, 2.744, -7.866], [-1.968, 2.793, -7.853], [-13.708, 2.798, -7.85], [-11.755, 4.18, -7.875], [-3.915, 4.176, -7.873], [-15.679, 4.183, -7.837], [-7.837, 4.11, -7.821], [-11.759, -0.003, -5.892], [-7.84, -0.005, -5.886], [-3.92, -0.004, -5.892], [0.002, 0.007, -5.873], [-13.716, 1.394, -5.892], [-9.803, 1.387, -5.886], [-5.874, 1.386, -5.884], [-1.96, 1.393, -5.891], [-9.802, 2.772, -3.921], [-5.881, 2.772, -3.921], [-1.96, 2.772, -3.921], [-13.722, 2.772, -3.921], [-11.762, 4.158, -3.921], [-7.841, 4.158, -3.921], [-3.921, 4.158, -3.921], [0.0, 4.158, -3.921], [-7.841, 0.0, -1.96], [-3.921, 0.0, -1.96], [0.0, 0.0, -1.96], [-11.762, 0.0, -1.96], [-9.802, 1.386, -1.96], [-5.881, 1.386, -1.96], [-1.96, 1.386, -1.96], [-13.722, 1.386, -1.96], [-5.881, 2.772, 0.0], [-1.96, 2.772, 0.0], [-13.722, 2.772, 0.0], [-9.802, 2.772, 0.0], [-7.841, 4.158, 0.0], [-3.921, 4.158, 0.0], [0.0, 4.158, 0.0], [-11.762, 4.158, 0.0], [-3.921, 0.0, 1.96], [0.0, 0.0, 1.96], [-11.762, 0.0, 1.96], [-7.841, 0.0, 1.96], [-5.881, 1.386, 1.96], [-1.96, 1.386, 1.96], [-13.722, 1.386, 1.96], [-9.802, 1.386, 1.96], [-1.96, 2.772, 3.921], [-13.722, 2.772, 3.921], [-9.802, 2.772, 3.921], [-5.881, 2.772, 3.921], [-3.921, 4.158, 3.921], [0.0, 4.158, 3.921], [-11.762, 4.158, 3.921], [-7.841, 4.158, 3.921], [-0.004, -0.006, 5.894], [-11.766, 0.004, 5.874], [-7.844, -0.005, 5.893], [-3.925, -0.008, 5.887], [-1.958, 1.383, 5.884], [-13.728, 1.391, 5.891], [-9.8, 1.391, 5.891], [-5.887, 1.384, 5.886], [-3.927, 4.105, 7.822], [-11.769, 4.176, 7.836], [-0.004, 4.17, 7.873], [-7.843, 4.175, 7.875], [-9.796, 2.795, 7.848], [-13.74, 2.786, 7.854], [-1.953, 2.739, 7.866], [-5.901, 2.738, 7.871], [-11.772, 0.093, 9.74], [-3.93, 5.457, 9.793], [-1.972, 1.312, 9.81], [-9.799, 1.449, 9.836], [-5.882, 1.326, 9.83], [-13.745, 1.445, 9.85], [-7.87, 5.512, 9.891], [-15.674, 5.496, 9.895], [-3.901, 4.091, 11.74], [-11.768, 4.518, 11.811], [-9.974, 2.859, 11.813], [-13.568, 2.862, 11.828], [-1.969, 2.499, 11.882], [-0.131, 4.148, 11.901], [-5.905, 2.544, 11.896], [-7.751, 4.182, 11.906], [-11.823, 1.173, 13.643], [-1.39, 0.546, 13.887], [-6.604, 0.606, 13.909], [-3.985, 3.198, 14.144], [-9.228, 3.571, 14.277], [-14.446, 3.538, 14.295], [-14.448, 0.736, 14.874], [-9.228, 0.747, 14.888], [-3.999, 0.564, 14.949], [-6.592, 3.432, 15.023], [-1.401, 3.427, 15.031], [-11.835, 3.506, 15.067], [-14.454, 3.474, 17.586], [-9.223, 3.473, 17.592], [-14.45, 0.705, 17.675], [-9.226, 0.704, 17.684], [-6.612, 0.684, 17.631], [-3.997, 3.445, 17.631], [-1.384, 0.687, 17.642], [-11.839, 0.682, 17.659], [-3.996, 0.676, 17.716], [-6.606, 3.458, 17.734], [-1.386, 3.462, 17.744], [-11.836, 3.448, 17.752], [-3.993, 3.45, 20.387], [-1.379, 0.688, 20.402], [-9.221, 3.462, 20.368], [-6.607, 0.684, 20.388], [-14.448, 3.463, 20.362], [-11.835, 0.699, 20.41], [-1.38, 3.46, 20.437], [-14.451, 0.691, 20.39], [-6.61, 3.456, 20.424], [-3.995, 0.679, 20.416], [-11.836, 3.468, 20.439], [-9.222, 0.69, 20.396], [-3.99, 0.692, 23.154], [-1.376, 3.471, 23.176], [-9.218, 0.696, 23.14], [-6.604, 3.459, 23.153], [-14.446, 0.708, 23.128], [-11.832, 3.473, 23.174], [-1.379, 0.698, 23.152], [-14.448, 3.476, 23.102], [-6.607, 0.687, 23.13], [-3.992, 3.463, 23.12], [-11.834, 0.7, 23.153], [-9.221, 3.467, 23.108]]}, "structure_relaxed_in_r2scan": {"lattice_angstrom": [[0.0, 5.545, 0.0], [-15.682, 0.0, 0.0], [1.265, -0.015, 43.489]], "species": ["Sc", "Sc", "Sc", "Sc", "Se", "Se", "Se", "Se", "Sc", "Sc", "Se", "Se", "Se", "Se", "Se", "Se", "Se", "Se", "Sc", "Sc", "Sc", "Sc", "Sc", "Sc", "Ge", "Si", "Ge", "Si", "Si", "Si", "Ge", "Ge", "Si", "Si", "Ge", "Ge", "Ge", "Ge", "Si", "Si", "Si", "Si", "Si", "Si", "Ge", "Ge", "Ge", "Ge", "Si", "Si", "Si", "Si", "Ge", "Ge", "Ge", "Ge", "Si", "Si", "Si", "Si", "Ge", "Ge", "Ge", "Ge", "Si", "Si", "Si", "Si", "Ge", "Ge", "Ge", "Ge", "Si", "Si", "Si", "Si", "Ge", "Ge", "Ge", "Ge", "Si", "Si", "Si", "Si", "Ge", "Ge", "Ge", "Ge", "Si", "Si", "Si", "Si", "Ge", "Ge", "Ge", "Ge", "Si", "Si", "Si", "Si", "Ge", "Ge", "Ge", "Ge", "Ge", "Ge", "Ge", "Ge", "Si", "Si", "Si", "Si", "Si", "Si", "Ge", "Ge", "Ge", "Ge", "Si", "Si", "Ge", "Ge", "Si", "Si", "Si", "Ge", "Si", "Ge", "Sc", "Sc", "Sc", "Sc", "Sc", "Sc", "Se", "Se", "Se", "Se", "Se", "Se", "Se", "Se", "Sc", "Sc", "Se", "Se", "Se", "Se", "Sc", "Sc", "Sc", "Sc", "Sc", "Sc", "Sc", "Sc", "Sc", "Sc", "Se", "Se", "Se", "Se", "Se", "Se", "Sc", "Sc", "Sc", "Sc", "Sc", "Sc", "Se", "Se", "Se", "Se", "Se", "Se"], "cartesian_positions_angstrom": [[-0.029, 3.464, -17.725], [-5.262, 3.476, -17.714], [-10.481, 3.479, -17.719], [-7.871, 0.69, -17.667], [-0.03, 0.703, -17.658], [-10.487, 0.707, -17.629], [-7.872, 3.464, -17.611], [-5.256, 0.704, -17.623], [-13.101, 0.728, -17.647], [-2.642, 0.726, -17.642], [-13.097, 3.494, -17.591], [-2.645, 3.492, -17.587], [-0.028, 3.533, -15.041], [-5.263, 3.447, -15.011], [-10.481, 3.456, -15.015], [-7.872, 0.598, -14.903], [-13.113, 0.78, -14.853], [-2.625, 0.769, -14.846], [-2.616, 3.584, -14.239], [-13.13, 3.606, -14.229], [-7.87, 3.261, -14.197], [-10.501, 0.625, -13.918], [-5.241, 0.594, -13.906], [-0.021, 1.175, -13.65], [-11.669, 4.195, -11.894], [-9.81, 2.539, -11.897], [-4.017, 4.179, -11.888], [-5.866, 2.512, -11.887], [-1.773, 2.866, -11.805], [-13.902, 2.862, -11.796], [-15.676, 4.566, -11.81], [-7.818, 4.111, -11.765], [-3.896, 5.512, -9.863], [-11.778, 5.519, -9.865], [-1.968, 1.457, -9.826], [-13.708, 1.458, -9.819], [-9.788, 1.327, -9.827], [-5.884, 1.319, -9.813], [-7.837, 5.462, -9.789], [-15.679, 0.106, -9.719], [-9.812, 2.74, -7.865], [-5.864, 2.741, -7.861], [-1.971, 2.796, -7.835], [-13.706, 2.802, -7.833], [-11.756, 4.176, -7.86], [-3.918, 4.172, -7.858], [-15.681, 4.179, -7.828], [-7.839, 4.104, -7.827], [-11.757, -0.0, -5.885], [-7.84, -0.011, -5.89], [-3.922, -0.0, -5.885], [0.002, 0.007, -5.869], [-13.717, 1.389, -5.886], [-9.802, 1.382, -5.883], [-5.877, 1.382, -5.882], [-1.962, 1.388, -5.886], [-9.802, 2.772, -3.921], [-5.881, 2.772, -3.921], [-1.96, 2.772, -3.921], [-13.722, 2.772, -3.921], [-11.762, 4.158, -3.921], [-7.841, 4.158, -3.921], [-3.921, 4.158, -3.921], [0.0, 4.158, -3.921], [-7.841, 0.0, -1.96], [-3.921, 0.0, -1.96], [0.0, 0.0, -1.96], [-11.762, 0.0, -1.96], [-9.802, 1.386, -1.96], [-5.881, 1.386, -1.96], [-1.96, 1.386, -1.96], [-13.722, 1.386, -1.96], [-5.881, 2.772, 0.0], [-1.96, 2.772, 0.0], [-13.722, 2.772, 0.0], [-9.802, 2.772, 0.0], [-7.841, 4.158, 0.0], [-3.921, 4.158, 0.0], [0.0, 4.158, 0.0], [-11.762, 4.158, 0.0], [-3.921, 0.0, 1.96], [0.0, 0.0, 1.96], [-11.762, 0.0, 1.96], [-7.841, 0.0, 1.96], [-5.881, 1.386, 1.96], [-1.96, 1.386, 1.96], [-13.722, 1.386, 1.96], [-9.802, 1.386, 1.96], [-1.96, 2.772, 3.921], [-13.722, 2.772, 3.921], [-9.802, 2.772, 3.921], [-5.881, 2.772, 3.921], [-3.921, 4.158, 3.921], [0.0, 4.158, 3.921], [-11.762, 4.158, 3.921], [-7.841, 4.158, 3.921], [-0.006, -0.003, 5.886], [-11.764, 0.005, 5.87], [-7.84, -0.002, 5.887], [-3.924, -0.013, 5.891], [-1.961, 1.38, 5.882], [-13.728, 1.386, 5.887], [-9.8, 1.388, 5.888], [-5.886, 1.381, 5.885], [-3.927, 4.1, 7.829], [-11.768, 4.174, 7.83], [-0.003, 4.166, 7.859], [-7.841, 4.173, 7.863], [-9.792, 2.799, 7.836], [-13.739, 2.789, 7.839], [-1.951, 2.736, 7.862], [-5.898, 2.735, 7.869], [-11.767, 0.098, 9.724], [-3.925, 5.454, 9.792], [-1.971, 1.307, 9.81], [-9.798, 1.452, 9.821], [-5.875, 1.323, 9.836], [-13.74, 1.449, 9.833], [-7.867, 5.514, 9.87], [-15.668, 5.5, 9.867], [-3.892, 4.103, 11.771], [-11.766, 4.556, 11.814], [-9.995, 2.849, 11.801], [-13.549, 2.857, 11.814], [-1.957, 2.49, 11.888], [-0.114, 4.163, 11.891], [-5.901, 2.541, 11.906], [-7.765, 4.193, 11.904], [-11.82, 1.156, 13.664], [-1.365, 0.562, 13.905], [-6.62, 0.622, 13.928], [-3.991, 3.247, 14.201], [-9.252, 3.6, 14.235], [-14.423, 3.559, 14.248], [-14.431, 0.749, 14.853], [-9.232, 0.77, 14.868], [-3.994, 0.584, 14.916], [-6.602, 3.443, 15.026], [-1.387, 3.43, 15.024], [-11.833, 3.52, 15.05], [-14.45, 3.474, 17.601], [-9.219, 3.476, 17.609], [-14.446, 0.707, 17.655], [-9.223, 0.71, 17.663], [-6.609, 0.686, 17.643], [-3.994, 3.446, 17.632], [-1.378, 0.688, 17.648], [-11.835, 0.685, 17.67], [-3.994, 0.673, 17.682], [-6.604, 3.457, 17.73], [-1.384, 3.46, 17.73], [-11.834, 3.446, 17.736], [-3.994, 3.456, 20.45], [-1.379, 0.691, 20.464], [-9.22, 3.458, 20.443], [-6.607, 0.691, 20.456], [-14.448, 3.457, 20.439], [-11.836, 0.705, 20.464], [-1.38, 3.462, 20.393], [-14.449, 0.688, 20.348], [-6.608, 3.461, 20.39], [-3.992, 0.685, 20.366], [-11.835, 3.472, 20.394], [-9.221, 0.689, 20.354], [-3.993, 0.688, 23.052], [-1.379, 3.458, 23.065], [-9.22, 0.691, 23.044], [-6.605, 3.456, 23.061], [-14.447, 0.705, 23.039], [-11.834, 3.456, 23.065], [-1.378, 0.688, 23.156], [-14.448, 3.472, 23.108], [-6.607, 0.685, 23.141], [-3.992, 3.46, 23.118], [-11.833, 0.688, 23.154], [-9.22, 3.462, 23.112]]}}, {"contact_face": "(110)", "contact_strains_percent": [1.6, 1.6], "area_angstrom2": 65.2, "formula": "Ge42Sc17Se20Si42", "electron_barrier_eV": 0.44, "hole_barrier_eV": 0.59, "interface_energy_J_per_m2": 0.63, "rough_electron_barriers_at_the_semiconductors_upper_and_lower_faces_from_the_field_in_its_middle_eV": [0.31, 0.58], "k_mesh": [4, 4, 1], "largest_force_eV_per_angstrom": 0.064, "relaxation_settled": true, "thickest_mixed_layer_angstrom": 0.0, "contact_atoms": 37, "contact_atoms_over_3.6_angstrom_from_the_semiconductors": 27, "structure_from_the_learned_potential": {"lattice_angstrom": [[3.921, 5.545, 0.0], [-7.841, 5.545, 0.0], [-1.614, 3.353, 40.896]], "species": ["Se", "Se", "Se", "Sc", "Sc", "Sc", "Se", "Se", "Sc", "Se", "Si", "Ge", "Ge", "Si", "Si", "Ge", "Ge", "Si", "Si", "Si", "Ge", "Ge", "Ge", "Si", "Si", "Ge", "Ge", "Si", "Si", "Si", "Si", "Ge", "Ge", "Ge", "Si", "Si", "Si", "Ge", "Ge", "Ge", "Si", "Si", "Si", "Ge", "Ge", "Ge", "Si", "Si", "Si", "Ge", "Ge", "Ge", "Si", "Si", "Si", "Ge", "Ge", "Ge", "Si", "Si", "Si", "Ge", "Ge", "Ge", "Si", "Si", "Si", "Ge", "Ge", "Ge", "Si", "Si", "Si", "Ge", "Ge", "Ge", "Ge", "Ge", "Ge", "Si", "Si", "Si", "Si", "Ge", "Si", "Ge", "Si", "Ge", "Ge", "Si", "Si", "Si", "Ge", "Ge", "Sc", "Se", "Sc", "Se", "Sc", "Se", "Se", "Se", "Sc", "Sc", "Sc", "Sc", "Se", "Se", "Se", "Sc", "Sc", "Sc", "Se", "Se", "Se", "Sc", "Sc", "Sc", "Se", "Se", "Se"], "cartesian_positions_angstrom": [[-5.086, 8.524, -17.924], [1.409, 6.893, -17.794], [-3.789, 4.977, -17.773], [-1.104, 5.959, -17.769], [-2.494, 9.485, -17.746], [1.015, 2.154, -16.11], [-3.844, 10.83, -15.936], [-1.649, 7.776, -15.854], [-3.09, 3.267, -15.786], [-0.475, 4.305, -15.673], [-3.961, 5.316, -13.914], [1.862, 7.06, -13.853], [-5.691, 7.081, -13.788], [0.053, 0.318, -13.675], [0.017, 5.52, -13.625], [-2.052, 6.745, -13.577], [-3.904, 9.78, -11.835], [-1.961, 8.372, -11.795], [-2.025, 2.708, -11.769], [-5.802, 8.325, -11.771], [-3.902, 4.197, -11.777], [-0.009, 4.034, -11.755], [-1.962, 6.934, -9.84], [-0.01, 5.511, -9.84], [-3.892, 11.119, -9.836], [1.951, 6.904, -9.795], [-5.844, 6.959, -9.796], [-3.92, 5.543, -9.797], [-1.952, 8.31, -7.864], [-1.963, 2.752, -7.841], [-5.874, 8.334, -7.841], [-3.902, 9.713, -7.871], [-0.01, 4.154, -7.852], [-3.911, 4.154, -7.842], [-3.919, 5.544, -5.884], [-7.833, 5.543, -5.893], [-0.004, 5.54, -5.888], [-1.958, 6.934, -5.889], [-5.874, 6.938, -5.883], [1.963, 6.922, -5.877], [-1.96, 8.317, -3.921], [-5.881, 8.317, -3.921], [-1.96, 2.772, -3.921], [-3.921, 4.158, -3.921], [-3.921, 9.703, -3.921], [0.0, 4.158, -3.921], [-3.921, 5.545, -1.96], [0.0, 0.0, -1.96], [0.0, 5.545, -1.96], [-1.96, 6.931, -1.96], [-5.881, 6.931, -1.96], [1.96, 6.931, -1.96], [-1.96, 8.317, 0.0], [-5.881, 8.317, 0.0], [-1.96, 2.772, 0.0], [-3.921, 4.158, 0.0], [-3.921, 9.703, 0.0], [0.0, 4.158, 0.0], [-3.921, 5.545, 1.96], [-7.841, 5.545, 1.96], [0.0, 5.545, 1.96], [-1.96, 6.931, 1.96], [-5.881, 6.931, 1.96], [1.96, 6.931, 1.96], [-1.96, 8.317, 3.921], [1.96, 2.772, 3.921], [-1.96, 2.772, 3.921], [-3.921, 4.158, 3.921], [-3.921, 9.703, 3.921], [0.0, 4.158, 3.921], [-3.931, 5.542, 5.878], [-7.843, 5.545, 5.877], [0.002, 5.543, 5.902], [-1.966, 6.922, 5.879], [-5.884, 6.932, 5.88], [1.963, 6.937, 5.896], [-3.941, 4.146, 7.828], [-3.927, 9.702, 7.834], [0.012, 4.156, 7.879], [-5.881, 8.31, 7.842], [-1.972, 2.79, 7.86], [-1.97, 8.288, 7.851], [-0.024, 0.079, 9.746], [-1.984, 6.828, 9.776], [-3.962, 5.458, 9.828], [-5.868, 6.947, 9.815], [0.033, 5.522, 9.881], [-1.971, 1.476, 9.872], [-3.977, 9.634, 11.564], [-1.932, 8.371, 11.607], [-5.911, 8.205, 11.887], [-1.884, 2.871, 11.899], [-3.936, 4.294, 11.934], [0.098, 4.329, 12.001], [0.285, 6.87, 13.214], [-7.415, 5.33, 13.658], [-4.872, 6.284, 13.675], [-2.3, 7.258, 13.684], [-0.159, 2.332, 14.056], [1.491, 6.632, 15.472], [-5.536, 8.231, 15.499], [-4.237, 4.538, 15.569], [-2.88, 9.154, 15.635], [1.754, 4.587, 17.366], [-3.428, 2.781, 17.372], [-4.81, 6.406, 17.424], [-0.834, 3.708, 17.357], [-2.148, 7.314, 17.416], [-7.412, 5.485, 17.446], [-1.48, 5.497, 19.317], [-2.791, 9.173, 19.328], [-0.206, 1.866, 19.282], [-4.101, 4.582, 19.322], [-5.43, 8.279, 19.272], [1.108, 6.457, 19.288], [-4.778, 6.465, 21.202], [1.746, 4.52, 21.144], [-3.492, 2.777, 21.255], [-7.401, 5.519, 21.198], [-0.865, 3.642, 21.265], [-2.142, 7.363, 21.271]]}, "structure_relaxed_in_r2scan": {"lattice_angstrom": [[3.921, 5.545, 0.0], [-7.841, 5.545, 0.0], [-1.59, 3.357, 40.842]], "species": ["Se", "Se", "Se", "Sc", "Sc", "Sc", "Se", "Se", "Sc", "Se", "Si", "Ge", "Ge", "Si", "Si", "Ge", "Ge", "Si", "Si", "Si", "Ge", "Ge", "Ge", "Si", "Si", "Ge", "Ge", "Si", "Si", "Si", "Si", "Ge", "Ge", "Ge", "Si", "Si", "Si", "Ge", "Ge", "Ge", "Si", "Si", "Si", "Ge", "Ge", "Ge", "Si", "Si", "Si", "Ge", "Ge", "Ge", "Si", "Si", "Si", "Ge", "Ge", "Ge", "Si", "Si", "Si", "Ge", "Ge", "Ge", "Si", "Si", "Si", "Ge", "Ge", "Ge", "Si", "Si", "Si", "Ge", "Ge", "Ge", "Ge", "Ge", "Ge", "Si", "Si", "Si", "Si", "Ge", "Si", "Ge", "Si", "Ge", "Ge", "Si", "Si", "Si", "Ge", "Ge", "Sc", "Se", "Sc", "Se", "Sc", "Se", "Se", "Se", "Sc", "Sc", "Sc", "Sc", "Se", "Se", "Se", "Sc", "Sc", "Sc", "Se", "Se", "Se", "Sc", "Sc", "Sc", "Se", "Se", "Se"], "cartesian_positions_angstrom": [[-5.101, 8.527, -17.905], [1.415, 6.886, -17.762], [-3.813, 4.992, -17.734], [-1.122, 5.964, -17.764], [-2.473, 9.487, -17.73], [1.032, 2.168, -16.079], [-3.844, 10.84, -15.931], [-1.661, 7.784, -15.821], [-3.088, 3.254, -15.842], [-0.48, 4.308, -15.647], [-3.948, 5.303, -13.906], [1.856, 7.064, -13.848], [-5.694, 7.037, -13.757], [0.038, 0.302, -13.652], [0.008, 5.523, -13.594], [-2.055, 6.738, -13.541], [-3.907, 9.771, -11.822], [-1.958, 8.368, -11.776], [-2.032, 2.706, -11.756], [-5.807, 8.32, -11.764], [-3.905, 4.191, -11.766], [-0.014, 4.028, -11.746], [-1.961, 6.93, -9.827], [-0.009, 5.508, -9.827], [-3.896, 11.122, -9.829], [1.948, 6.905, -9.792], [-5.847, 6.959, -9.794], [-3.922, 5.541, -9.797], [-1.951, 8.312, -7.854], [-1.966, 2.753, -7.838], [-5.872, 8.334, -7.84], [-3.903, 9.716, -7.867], [-0.011, 4.151, -7.845], [-3.912, 4.157, -7.84], [-3.919, 5.542, -5.882], [-7.832, 5.544, -5.89], [-0.002, 5.54, -5.885], [-1.959, 6.934, -5.885], [-5.874, 6.94, -5.884], [1.963, 6.925, -5.876], [-1.96, 8.317, -3.921], [-5.881, 8.317, -3.921], [-1.96, 2.772, -3.921], [-3.921, 4.158, -3.921], [-3.921, 9.703, -3.921], [0.0, 4.158, -3.921], [-3.921, 5.545, -1.96], [0.0, 0.0, -1.96], [0.0, 5.545, -1.96], [-1.96, 6.931, -1.96], [-5.881, 6.931, -1.96], [1.96, 6.931, -1.96], [-1.96, 8.317, 0.0], [-5.881, 8.317, 0.0], [-1.96, 2.772, 0.0], [-3.921, 4.158, 0.0], [-3.921, 9.703, 0.0], [0.0, 4.158, 0.0], [-3.921, 5.545, 1.96], [-7.841, 5.545, 1.96], [0.0, 5.545, 1.96], [-1.96, 6.931, 1.96], [-5.881, 6.931, 1.96], [1.96, 6.931, 1.96], [-1.96, 8.317, 3.921], [1.96, 2.772, 3.921], [-1.96, 2.772, 3.921], [-3.921, 4.158, 3.921], [-3.921, 9.703, 3.921], [0.0, 4.158, 3.921], [-3.931, 5.542, 5.872], [-7.84, 5.546, 5.875], [-0.0, 5.544, 5.899], [-1.968, 6.928, 5.88], [-5.882, 6.936, 5.878], [1.963, 6.939, 5.897], [-3.939, 4.155, 7.822], [-3.924, 9.712, 7.839], [0.012, 4.157, 7.872], [-5.875, 8.312, 7.842], [-1.973, 2.792, 7.857], [-1.967, 8.296, 7.85], [-0.021, 0.088, 9.754], [-1.975, 6.841, 9.787], [-3.956, 5.47, 9.811], [-5.862, 6.957, 9.818], [0.037, 5.526, 9.87], [-1.976, 1.48, 9.875], [-3.974, 9.635, 11.562], [-1.933, 8.387, 11.603], [-5.908, 8.203, 11.888], [-1.894, 2.881, 11.885], [-3.94, 4.306, 11.924], [0.099, 4.284, 11.975], [0.291, 6.828, 13.187], [-7.414, 5.346, 13.639], [-4.881, 6.286, 13.738], [-2.281, 7.234, 13.664], [-0.174, 2.326, 14.134], [1.468, 6.632, 15.451], [-5.538, 8.237, 15.487], [-4.196, 4.533, 15.553], [-2.874, 9.151, 15.622], [1.765, 4.576, 17.356], [-3.436, 2.792, 17.37], [-4.813, 6.398, 17.411], [-0.832, 3.701, 17.357], [-2.148, 7.324, 17.399], [-7.41, 5.492, 17.386], [-1.505, 5.521, 19.3], [-2.794, 9.209, 19.317], [-0.173, 1.803, 19.25], [-4.109, 4.579, 19.305], [-5.413, 8.284, 19.249], [1.114, 6.456, 19.27], [-4.756, 6.472, 21.185], [1.754, 4.501, 21.135], [-3.52, 2.792, 21.238], [-7.388, 5.524, 21.18], [-0.86, 3.623, 21.214], [-2.147, 7.361, 21.258]]}}], "notes_on_the_results": {"notes": ["at hole barriers under 0.13 eV the Fermi level is inside r²SCAN's own valence band, whose holes may hold the barrier up", "the search could add or remove atoms at the chemical potentials given, as if from a reservoir, and the interface energy includes what that gained; had the two crystals been their only source, with pure elements left over, the same cells would give 0.79 J/m², or less if those elements reacted in turn"]}, "run_times": ["structure search with the learned potential PET-MAD, 4 runs (78 to 176 atoms): 289 to 642 s each on 16 vCPUs (AMD EPYC, Intel Xeon).", "r²SCAN relaxation in our DFT code, 4 runs (78 to 176 atoms): 81 to 238 s each on 16 vCPUs (AMD EPYC, Intel Xeon).", "r²SCAN single point in our DFT code (176 atoms): 261 s on 60 vCPUs (Intel Xeon).", "r²SCAN single point in our DFT code, 2 runs (78 to 121 atoms): 268 to 362 s each on 16 vCPUs (Intel Xeon).", "r²SCAN single point in our DFT code (176 atoms): 127 s on 60 vCPUs (Intel Xeon)."]}